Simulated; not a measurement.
{"formula": "Pt8Zn2Sn", "space_group": "C2/m", "property": "band gap", "method": {"name": "HSE06, without phonons or spin–orbit coupling", "program": "dft", "known_error": "In our tests HSE06 closed several narrow gaps, of up to 0.3 eV, and an optical one of 0.75 eV. A zero can also be false where the real crystal has a lower symmetry."}, "structure": {"cell": {"a": 14.008, "b": 4.039, "c": 6.217, "beta": 105.97}, "sites": [["Pt", "4i", 0.0972, 0, 0.4632], ["Pt", "4i", 0.1811, 0, 0.9239], ["Pt", "4i", 0.3527, 0, 0.7908], ["Pt", "4i", 0.4534, 0, 0.275], ["Zn", "4i", 0.2756, 0, 0.3547], ["Sn", "2a", 0, 0, 0]], "relaxed_in": "r²SCAN", "starting_structure": "a calculated one from the Alexandria database"}, "values": {"band_gap_eV": 0.0, "band_gap_with_spin_orbit_eV": null}, "ground_state": {"method": "r²SCAN", "program": "dft", "energy_above_hull_meV_per_atom": 71, "band_gap_eV": 0.0, "band_gap_with_spin_orbit_eV": 0.0, "magnetic_order": "none"}, "notes_on_the_results": {"notes": ["HSE06 with spin–orbit coupling wasn't run, since so plain a metal would have no gap with it either."]}, "run_times": {"this_property": ["HSE06 single point with band energies (11 atoms, 135 k-points, bands at 12 k-points): 55 s on 16 vCPUs (Intel Xeon)."]}}